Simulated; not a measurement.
{"series": "Responses to fields and strains: GaN with n Li on cation sites and n Ta on cation sites, in a cell of 48 formula units, stress-free", "what_changes": "the number n", "about": "These values are gathered from the members' own records, and the series may have further members that aren't given here. A pair of members is compared in the methods that have both. The methods disagree on it if two put it in opposite orders, each by more than any stated margin, and it's otherwise too close to tell if one is within that margin. Signs are counted likewise. A percentage is null where the mean size is within the margin. Agreement between methods doesn't show that they're right.", "quantities": [{"quantity": "the wurtzite phase's static permittivity along c", "methods_and_checks": ["DFT, for one domain at 0 K, from structures that the learned potential PET-MAD proposed. Each functional has its own relaxations. Against measurements, the static permittivity of stress-free cells in r²SCAN+rVV10 had errors of +0 to +1% (2 values) in GaN."], "members": [{"member": "n = 0 (Ga48N48)", "r²SCAN+rVV10": 10.54, "r²SCAN": 10.63, "PBEsol": 11.19, "LDA": 10.7, "HSE06": 10.28}, {"member": "n = 2 (Ga44Li2Ta2N48)", "r²SCAN+rVV10": 11.36, "r²SCAN": 11.46, "PBEsol": 12.1, "LDA": 11.62, "HSE06": 11.13}, {"member": "n = 4 (Ga40Li4Ta4N48)", "r²SCAN+rVV10": 14.93, "r²SCAN": 15.1, "PBEsol": 15.92, "LDA": 15.38, "HSE06": 14.63}, {"member": "n = 6 (Ga36Li6Ta6N48)", "note": "Its own record lists a doubt. In PBEsol and LDA the wurtzite phase's gap is under 0.6 eV, where a functional's error in the gap can weigh heavily on the responses.", "r²SCAN+rVV10": 22.87, "r²SCAN": 22.78, "PBEsol": 23.38, "LDA": 22.35, "HSE06": 20.5}, {"member": "n = 8 (Ga32Li8Ta8N48)", "note": "Its own record lists a doubt. In PBEsol and LDA the wurtzite phase's gap is under 0.6 eV, where a functional's error in the gap can weigh heavily on the responses.", "r²SCAN+rVV10": 16.77, "r²SCAN": 16.65, "PBEsol": 17.98, "LDA": 17.93, "HSE06": 15.92}], "agreement": {"margin": 0.05, "all methods": {"on_each_member's_sign": {"agree": 5, "disagree": 0}, "on_each_pair's_order": {"agree": 10, "disagree": 0}}, "r²SCAN against r²SCAN+rVV10": {"on_each_member's_sign": {"agree": 5, "disagree": 0}, "on_each_pair's_order": {"agree": 10, "disagree": 0}, "mean_difference": 0.03, "mean_absolute_difference_as_percent_of_the_mean_size": 0.7, "mean_absolute_difference_in_changes_between_members_as_percent_of_their_mean_size": 2.6}, "PBEsol against r²SCAN+rVV10": {"on_each_member's_sign": {"agree": 5, "disagree": 0}, "on_each_pair's_order": {"agree": 10, "disagree": 0}, "mean_difference": 0.82, "mean_absolute_difference_as_percent_of_the_mean_size": 5.4, "mean_absolute_difference_in_changes_between_members_as_percent_of_their_mean_size": 5.8}, "LDA against r²SCAN+rVV10": {"on_each_member's_sign": {"agree": 5, "disagree": 0}, "on_each_pair's_order": {"agree": 10, "disagree": 0}, "mean_difference": 0.302, "mean_absolute_difference_as_percent_of_the_mean_size": 3.3, "mean_absolute_difference_in_changes_between_members_as_percent_of_their_mean_size": 12.1}, "HSE06 against r²SCAN+rVV10": {"on_each_member's_sign": {"agree": 5, "disagree": 0}, "on_each_pair's_order": {"agree": 10, "disagree": 0}, "mean_difference": -0.802, "mean_absolute_difference_as_percent_of_the_mean_size": 5.2, "mean_absolute_difference_in_changes_between_members_as_percent_of_their_mean_size": 16.2}}}, {"quantity": "the wurtzite phase's e33, in C/m²", "methods_and_checks": ["DFT, for one domain at 0 K, from structures that the learned potential PET-MAD proposed. Each functional has its own relaxations. This quantity wasn't checked against measurements in GaN."], "members": [{"member": "n = 0 (Ga48N48)", "r²SCAN+rVV10": 0.79, "r²SCAN": 0.73, "PBEsol": 0.75, "LDA": 0.81, "HSE06": 0.77}, {"member": "n = 2 (Ga44Li2Ta2N48)", "r²SCAN+rVV10": 0.87, "r²SCAN": 0.8, "PBEsol": 0.84, "LDA": 0.91, "HSE06": 0.84}, {"member": "n = 4 (Ga40Li4Ta4N48)", "r²SCAN+rVV10": 0.87, "r²SCAN": 0.75, "PBEsol": 0.84, "LDA": 0.92, "HSE06": 0.77}, {"member": "n = 6 (Ga36Li6Ta6N48)", "note": "Its own record lists a doubt. In PBEsol and LDA the wurtzite phase's gap is under 0.6 eV, where a functional's error in the gap can weigh heavily on the responses.", "r²SCAN+rVV10": -0.22, "r²SCAN": -0.43, "PBEsol": -0.29, "LDA": -0.08, "HSE06": -0.37}, {"member": "n = 8 (Ga32Li8Ta8N48)", "note": "Its own record lists a doubt. In PBEsol and LDA the wurtzite phase's gap is under 0.6 eV, where a functional's error in the gap can weigh heavily on the responses.", "r²SCAN+rVV10": 1.13, "r²SCAN": 0.84, "PBEsol": 1.07, "LDA": 1.47, "HSE06": 0.81}], "agreement": {"margin": 0.015, "all methods": {"on_each_member's_sign": {"agree": 5, "disagree": 0}, "on_each_pair's_order": {"agree": 7, "disagree": 1, "too_close_to_tell": 2}}, "r²SCAN against r²SCAN+rVV10": {"on_each_member's_sign": {"agree": 5, "disagree": 0}, "on_each_pair's_order": {"agree": 9, "disagree": 0, "too_close_to_tell": 1}, "mean_difference": -0.15, "mean_absolute_difference_as_percent_of_the_mean_size": 19.3, "mean_absolute_difference_in_changes_between_members_as_percent_of_their_mean_size": 21.6}, "PBEsol against r²SCAN+rVV10": {"on_each_member's_sign": {"agree": 5, "disagree": 0}, "on_each_pair's_order": {"agree": 9, "disagree": 0, "too_close_to_tell": 1}, "mean_difference": -0.046, "mean_absolute_difference_as_percent_of_the_mean_size": 5.9, "mean_absolute_difference_in_changes_between_members_as_percent_of_their_mean_size": 4.0}, "LDA against r²SCAN+rVV10": {"on_each_member's_sign": {"agree": 5, "disagree": 0}, "on_each_pair's_order": {"agree": 9, "disagree": 0, "too_close_to_tell": 1}, "mean_difference": 0.118, "mean_absolute_difference_as_percent_of_the_mean_size": 15.2, "mean_absolute_difference_in_changes_between_members_as_percent_of_their_mean_size": 26.6}, "HSE06 against r²SCAN+rVV10": {"on_each_member's_sign": {"agree": 5, "disagree": 0}, "on_each_pair's_order": {"agree": 7, "disagree": 1, "too_close_to_tell": 2}, "mean_difference": -0.124, "mean_absolute_difference_as_percent_of_the_mean_size": 16.0, "mean_absolute_difference_in_changes_between_members_as_percent_of_their_mean_size": 25.9}}}, {"quantity": "the wurtzite phase's d33 with its plane clamped, in pm/V", "methods_and_checks": ["DFT, for one domain at 0 K, from structures that the learned potential PET-MAD proposed. Each functional has its own relaxations. This quantity wasn't checked against measurements in GaN."], "members": [{"member": "n = 0 (Ga48N48)", "r²SCAN+rVV10": 1.96, "r²SCAN": 1.82, "PBEsol": 1.96, "LDA": 1.98, "HSE06": 1.92}, {"member": "n = 2 (Ga44Li2Ta2N48)", "r²SCAN+rVV10": 2.42, "r²SCAN": 2.24, "PBEsol": 2.47, "LDA": 2.5, "HSE06": 2.36}, {"member": "n = 4 (Ga40Li4Ta4N48)", "r²SCAN+rVV10": 2.99, "r²SCAN": 2.63, "PBEsol": 3.08, "LDA": 3.19, "HSE06": 2.7}, {"member": "n = 6 (Ga36Li6Ta6N48)", "note": "Its own record lists a doubt. In PBEsol and LDA the wurtzite phase's gap is under 0.6 eV, where a functional's error in the gap can weigh heavily on the responses.", "r²SCAN+rVV10": -0.96, "r²SCAN": -1.98, "PBEsol": -1.4, "LDA": -0.35, "HSE06": -1.75}, {"member": "n = 8 (Ga32Li8Ta8N48)", "note": "Its own record lists a doubt. In PBEsol and LDA the wurtzite phase's gap is under 0.6 eV, where a functional's error in the gap can weigh heavily on the responses.", "r²SCAN+rVV10": 6.05, "r²SCAN": 4.53, "PBEsol": 6.18, "LDA": 8.42, "HSE06": 4.62}], "agreement": {"margin": 0.05, "all methods": {"on_each_member's_sign": {"agree": 5, "disagree": 0}, "on_each_pair's_order": {"agree": 10, "disagree": 0}}, "r²SCAN against r²SCAN+rVV10": {"on_each_member's_sign": {"agree": 5, "disagree": 0}, "on_each_pair's_order": {"agree": 10, "disagree": 0}, "mean_difference": -0.644, "mean_absolute_difference_as_percent_of_the_mean_size": 22.4, "mean_absolute_difference_in_changes_between_members_as_percent_of_their_mean_size": 23.9}, "PBEsol against r²SCAN+rVV10": {"on_each_member's_sign": {"agree": 5, "disagree": 0}, "on_each_pair's_order": {"agree": 10, "disagree": 0}, "mean_difference": -0.034, "mean_absolute_difference_as_percent_of_the_mean_size": 4.9, "mean_absolute_difference_in_changes_between_members_as_percent_of_their_mean_size": 8.2}, "LDA against r²SCAN+rVV10": {"on_each_member's_sign": {"agree": 5, "disagree": 0}, "on_each_pair's_order": {"agree": 10, "disagree": 0}, "mean_difference": 0.656, "mean_absolute_difference_as_percent_of_the_mean_size": 22.8, "mean_absolute_difference_in_changes_between_members_as_percent_of_their_mean_size": 34.8}, "HSE06 against r²SCAN+rVV10": {"on_each_member's_sign": {"agree": 5, "disagree": 0}, "on_each_pair's_order": {"agree": 10, "disagree": 0}, "mean_difference": -0.522, "mean_absolute_difference_as_percent_of_the_mean_size": 18.2, "mean_absolute_difference_in_changes_between_members_as_percent_of_their_mean_size": 23.3}}}, {"quantity": "the wurtzite phase's thickness coupling kt², in %", "methods_and_checks": ["DFT, for one domain at 0 K, from structures that the learned potential PET-MAD proposed. Each functional has its own relaxations. This quantity wasn't checked against measurements in GaN."], "members": [{"member": "n = 0 (Ga48N48)", "r²SCAN+rVV10": 1.6, "r²SCAN": 1.4, "PBEsol": 1.5, "LDA": 1.7, "HSE06": 1.6}, {"member": "n = 2 (Ga44Li2Ta2N48)", "r²SCAN+rVV10": 2.1, "r²SCAN": 1.7, "PBEsol": 1.9, "LDA": 2.2, "HSE06": 2.0}, {"member": "n = 4 (Ga40Li4Ta4N48)", "r²SCAN+rVV10": 1.9, "r²SCAN": 1.5, "PBEsol": 1.8, "LDA": 2.1, "HSE06": 1.6}, {"member": "n = 6 (Ga36Li6Ta6N48)", "note": "Its own record lists a doubt. In PBEsol and LDA the wurtzite phase's gap is under 0.6 eV, where a functional's error in the gap can weigh heavily on the responses.", "r²SCAN+rVV10": 0.1, "r²SCAN": 0.4, "PBEsol": 0.2, "LDA": 0.0, "HSE06": 0.4}, {"member": "n = 8 (Ga32Li8Ta8N48)", "note": "Its own record lists a doubt. In PBEsol and LDA the wurtzite phase's gap is under 0.6 eV, where a functional's error in the gap can weigh heavily on the responses.", "r²SCAN+rVV10": 4.4, "r²SCAN": 2.5, "PBEsol": 4.0, "LDA": 7.2, "HSE06": 2.6}], "agreement": {"margin": 0.15, "all methods": {"on_each_member's_sign": {"agree": 4, "disagree": 0, "too_close_to_tell": 1}, "on_each_pair's_order": {"agree": 8, "disagree": 0, "too_close_to_tell": 2}}, "r²SCAN against r²SCAN+rVV10": {"on_each_member's_sign": {"agree": 4, "disagree": 0, "too_close_to_tell": 1}, "on_each_pair's_order": {"agree": 9, "disagree": 0, "too_close_to_tell": 1}, "mean_difference": -0.52, "mean_absolute_difference_as_percent_of_the_mean_size": 31.7, "mean_absolute_difference_in_changes_between_members_as_percent_of_their_mean_size": 50.5}, "PBEsol against r²SCAN+rVV10": {"on_each_member's_sign": {"agree": 4, "disagree": 0, "too_close_to_tell": 1}, "on_each_pair's_order": {"agree": 9, "disagree": 0, "too_close_to_tell": 1}, "mean_difference": -0.14, "mean_absolute_difference_as_percent_of_the_mean_size": 8.9, "mean_absolute_difference_in_changes_between_members_as_percent_of_their_mean_size": 12.1}, "LDA against r²SCAN+rVV10": {"on_each_member's_sign": {"agree": 4, "disagree": 0, "too_close_to_tell": 1}, "on_each_pair's_order": {"agree": 9, "disagree": 0, "too_close_to_tell": 1}, "mean_difference": 0.62, "mean_absolute_difference_as_percent_of_the_mean_size": 32.7, "mean_absolute_difference_in_changes_between_members_as_percent_of_their_mean_size": 64.8}, "HSE06 against r²SCAN+rVV10": {"on_each_member's_sign": {"agree": 4, "disagree": 0, "too_close_to_tell": 1}, "on_each_pair's_order": {"agree": 9, "disagree": 0, "too_close_to_tell": 1}, "mean_difference": -0.38, "mean_absolute_difference_as_percent_of_the_mean_size": 24.8, "mean_absolute_difference_in_changes_between_members_as_percent_of_their_mean_size": 49.5}}}, {"quantity": "the wurtzite phase's C33, in GPa", "methods_and_checks": ["DFT, for one domain at 0 K, from structures that the learned potential PET-MAD proposed. Each functional has its own relaxations. Against measurements, the stiffness of stress-free cells in r²SCAN+rVV10 had errors of −2 to +5% (5 values) in GaN."], "members": [{"member": "n = 0 (Ga48N48)", "r²SCAN+rVV10": 404.0, "r²SCAN": 399.0, "PBEsol": 382.0, "LDA": 409.0, "HSE06": 401.0}, {"member": "n = 2 (Ga44Li2Ta2N48)", "r²SCAN+rVV10": 359.0, "r²SCAN": 355.0, "PBEsol": 339.0, "LDA": 362.0, "HSE06": 356.0}, {"member": "n = 4 (Ga40Li4Ta4N48)", "r²SCAN+rVV10": 290.0, "r²SCAN": 286.0, "PBEsol": 272.0, "LDA": 290.0, "HSE06": 285.0}, {"member": "n = 6 (Ga36Li6Ta6N48)", "note": "Its own record lists a doubt. In PBEsol and LDA the wurtzite phase's gap is under 0.6 eV, where a functional's error in the gap can weigh heavily on the responses.", "r²SCAN+rVV10": 228.0, "r²SCAN": 218.0, "PBEsol": 208.0, "LDA": 231.0, "HSE06": 213.0}, {"member": "n = 8 (Ga32Li8Ta8N48)", "note": "Its own record lists a doubt. In PBEsol and LDA the wurtzite phase's gap is under 0.6 eV, where a functional's error in the gap can weigh heavily on the responses.", "r²SCAN+rVV10": 187.0, "r²SCAN": 185.0, "PBEsol": 174.0, "LDA": 174.0, "HSE06": 176.0}], "agreement": {"margin": 1.5, "all methods": {"on_each_member's_sign": {"agree": 5, "disagree": 0}, "on_each_pair's_order": {"agree": 10, "disagree": 0}}, "r²SCAN against r²SCAN+rVV10": {"on_each_member's_sign": {"agree": 5, "disagree": 0}, "on_each_pair's_order": {"agree": 10, "disagree": 0}, "mean_difference": -5.0, "mean_absolute_difference_as_percent_of_the_mean_size": 1.7, "mean_absolute_difference_in_changes_between_members_as_percent_of_their_mean_size": 3.0}, "PBEsol against r²SCAN+rVV10": {"on_each_member's_sign": {"agree": 5, "disagree": 0}, "on_each_pair's_order": {"agree": 10, "disagree": 0}, "mean_difference": -18.6, "mean_absolute_difference_as_percent_of_the_mean_size": 6.3, "mean_absolute_difference_in_changes_between_members_as_percent_of_their_mean_size": 3.5}, "LDA against r²SCAN+rVV10": {"on_each_member's_sign": {"agree": 5, "disagree": 0}, "on_each_pair's_order": {"agree": 10, "disagree": 0}, "mean_difference": -0.4, "mean_absolute_difference_as_percent_of_the_mean_size": 1.6, "mean_absolute_difference_in_changes_between_members_as_percent_of_their_mean_size": 6.9}, "HSE06 against r²SCAN+rVV10": {"on_each_member's_sign": {"agree": 5, "disagree": 0}, "on_each_pair's_order": {"agree": 10, "disagree": 0}, "mean_difference": -7.4, "mean_absolute_difference_as_percent_of_the_mean_size": 2.5, "mean_absolute_difference_in_changes_between_members_as_percent_of_their_mean_size": 5.7}}}]}